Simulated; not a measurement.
{"material": "amorphous Si₂₂Te₇₈", "family": "selector and phase-change alloys", "design": {"base": "Te", "second": "Si", "second_percent": 22, "third": null, "third_percent": 0, "fourth": null, "fourth_percent": 0}, "nominal_atomic_percent": {"Si": 22.0, "Te": 78.0}, "method": "One cell of this glass, which learned potentials quenched from the melt and DFT then relaxed. One cell's values scatter about the glass's. The melts were cooled under a load, which was chosen to bring six trial glasses near their measured densities. So fast a quench leaves more disorder than a real glass has, and the composition may really crystallise or unmix. VASP then calculated the cells in r²SCAN+rVV10 at one k-point, without spin. A cell counts as relaxed if no force is over 0.15 eV/Å. A learned potential proposes how the ions follow a strain or a field, and directions in which it slides are pinned. That can leave one cell's modulus a fifth too high. The moduli are Voigt's averages, an upper bound. Neighbours are counted within 0.4 Å of the sum of their covalent radii but not across four-membered rings, and their means are over the atoms. The mean bond length averages each kind of bond's median. The formation energy is from the elements' crystals and molecules, whose runs had their own cutoff and k-meshes, with no correction. The electrons' responses are plain r²SCAN's. The spectrum is of independent electrons on a finer mesh, with the empty bands raised by HSE06's shift. Tauc's line is fitted where α is 100,000 to 400,000 per cm. The index is at 1550 nm, from that spectrum alone. The index leaves out the defects' absorption, below the Tauc gap or under 0.25 eV in r²SCAN. A nearly gapless cell's index can be a fifth from the others'.", "check_against_measurements": {"summary": "Against measurements on chalcogenide films and glasses, this method's mean error, and its root-mean-square error in a change, were: density 3% low and 4% (32 cases, and 1 with no value); Young's modulus 14% low and 20% (32 cases); index 7% high and 11% (18 cases); dielectric constant κ 4% high and 24% (8 cases, and 2 with no value); Tauc gap 22% low and 29% (27 cases). Over amorphous materials of all sorts, they were 1% high and 2% for 50 bond lengths, and 1% high and 13% for 53 coordination numbers. Between like materials the Tauc gap did no better than predicting no change. There were too few cases to judge dielectric constant κ. No formation energy or thermal conductivity was compared.", "properties": {"density": {"bar": "met", "least_change_taken_as_resolved": "10%"}, "Young's modulus": {"bar": "missed, with an error in a change of 20%, against a bar of 13% and 44% for predicting no change", "least_change_taken_as_resolved": "22%"}, "refractive index": {"bar": "missed, with an error in a change of 11%, against a bar of 3.5% and 22% for predicting no change", "least_change_taken_as_resolved": "13%"}, "mean bond length": {"bar": "missed, with an error in a change of 2.7% among films, against a bar of 2% and 22% for predicting no change", "least_change_taken_as_resolved": "4%"}, "mean coordination number": {"bar": "missed, with an error in a change of 13% (15% among films), against a bar of 10% and 69% for predicting no change", "least_change_taken_as_resolved": "17%"}}, "failed": {"Tauc gap, between like materials": "an error in a change of 29%, against a bar of 9% and 24% for predicting no change"}}, "atoms_in_the_cell": {"Si": 22, "Te": 78}, "density_g_per_cm3": 4.863, "youngs_modulus_gpa": 17.052, "mean_coordination": 2.54, "mean_bond_length_angstrom": 2.634, "formation_energy_ev_per_atom": 0.049, "refractive_index": 3.531, "tauc_gap_ev": 0.978, "bulk_modulus_gpa": 14.563, "shear_modulus_gpa": 6.534, "hse06_gap_between_levels_at_gamma_ev": 0.344, "failures": ["It gave no response to a field. Its gap in r²SCAN is under 0.25 eV, which is too narrow for a finite field."], "structure_from_the_learned_potential": {"cubic_cell_side_angstrom": 15.293, "positions_angstrom": {"Si": [[5.909, 9.929, 11.895], [7.371, 6.985, 2.869], [11.794, 1.055, 13.656], [13.468, 2.335, 1.538], [9.31, 5.568, 8.886], [1.201, 10.22, 6.436], [10.273, 12.313, 3.199], [3.831, 14.419, 0.683], [0.332, 0.936, 7.957], [15.119, 3.96, 3.768], [9.573, 4.779, 4.94], [3.388, 1.124, 6.173], [15.047, 9.704, 8.181], [13.092, 1.46, 10.271], [5.67, 1.52, 13.713], [2.538, 3.351, 6.445], [11.731, 3.339, 10.511], [3.271, 6.111, 14.288], [9.592, 10.137, 13.033], [6.513, 10.386, 7.909], [12.781, 10.304, 12.797], [8.891, 12.207, 6.975]], "Te": [[7.723, 0.737, 6.563], [6.963, 6.067, 9.603], [3.917, 8.466, 11.394], [7.968, 8.466, 12.039], [13.002, 5.37, 9.703], [15.224, 2.354, 11.302], [7.168, 9.407, 3.521], [14.236, 6.682, 13.571], [13.198, 0.297, 8.037], [9.638, 3.063, 9.118], [3.101, 11.543, 7.352], [4.043, 12.065, 1.682], [4.664, 8.75, 4.699], [13.943, 0.695, 14.97], [4.984, 6.07, 12.436], [10.378, 9.97, 2.364], [5.924, 15.241, 11.767], [7.262, 3.394, 13.093], [7.569, 3.355, 4.359], [8.968, 14.32, 8.407], [8.726, 15.025, 11.809], [1.526, 0.442, 10.134], [14.364, 1.535, 3.777], [3.693, 4.098, 0.466], [4.686, 0.803, 4.02], [1.37, 5.734, 12.635], [2.598, 11.511, 13.401], [12.146, 14.882, 11.618], [11.584, 3.305, 5.337], [5.88, 11.704, 10.06], [14.561, 8.912, 0.407], [3.27, 2.366, 13.648], [6.553, 12.084, 6.02], [2.673, 11.613, 10.273], [2.498, 14.279, 13.817], [5.499, 8.152, 7.311], [0.185, 3.39, 7.369], [1.164, 7.659, 8.794], [11.403, 8.754, 14.217], [9.79, 6.235, 2.856], [10.787, 6.837, 10.502], [11.495, 3.501, 13.043], [13.729, 5.562, 5.279], [4.947, 0.531, 8.026], [1.241, 7.803, 1.947], [1.599, 7.741, 6.038], [9.641, 6.639, 6.606], [8.487, 11.496, 14.775], [12.767, 9.017, 7.614], [14.819, 4.472, 1.311], [9.775, 15.008, 14.469], [11.07, 12.3, 5.647], [12.247, 9.513, 4.658], [1.349, 14.93, 6.097], [8.285, 4.54, 0.073], [11.989, 13.784, 2.003], [13.467, 7.344, 3.119], [11.033, 11.173, 11.21], [15.042, 11.486, 10.01], [13.707, 12.416, 13.85], [6.004, 3.48, 8.702], [3.458, 8.255, 0.302], [6.808, 6.878, 0.418], [6.187, 0.111, 0.465], [5.649, 11.381, 13.952], [5.919, 5.654, 4.471], [3.458, 4.509, 8.489], [2.958, 12.577, 4.157], [14.103, 11.897, 1.231], [2.582, 0.726, 2.181], [8.996, 10.115, 8.359], [11.093, 3.035, 1.503], [0.408, 11.386, 4.332], [14.673, 8.974, 11.742], [8.057, 13.378, 3.015], [2.315, 4.373, 4.115], [10.318, 0.771, 5.175], [9.663, 0.63, 2.372]]}}, "structure_relaxed_by_dft": {"cubic_cell_side_angstrom": 15.34, "positions_angstrom": {"Si": [[5.913, 9.928, 12.002], [7.43, 7.059, 2.825], [11.863, 1.005, 13.715], [13.439, 2.4, 1.498], [9.342, 5.677, 8.921], [1.288, 10.214, 6.453], [10.203, 12.327, 3.227], [3.896, 14.418, 0.683], [0.317, 1.051, 7.878], [15.221, 4.063, 3.692], [9.543, 4.776, 4.956], [3.379, 1.191, 6.085], [15.06, 9.743, 8.115], [13.158, 1.556, 10.31], [5.685, 1.459, 13.696], [2.568, 3.424, 6.338], [11.741, 3.376, 10.636], [3.296, 5.999, 14.445], [9.613, 10.257, 13.123], [6.528, 10.331, 8.004], [12.846, 10.461, 12.882], [8.904, 12.241, 7.057]], "Te": [[7.686, 0.747, 6.596], [6.984, 6.158, 9.674], [3.988, 8.416, 11.426], [8.042, 8.57, 12.066], [13.054, 5.399, 9.868], [15.31, 2.54, 11.214], [7.196, 9.459, 3.548], [14.225, 6.794, 13.608], [13.219, 0.462, 8.029], [9.661, 3.172, 9.207], [3.124, 11.614, 7.4], [4.314, 12.165, 1.819], [4.656, 8.73, 4.705], [14.023, 0.743, 15.039], [4.959, 6.021, 12.52], [10.228, 9.915, 2.481], [6.091, 15.135, 11.848], [7.321, 3.316, 13.147], [7.538, 3.382, 4.326], [8.85, 14.361, 8.465], [8.894, 15.124, 11.863], [1.523, 0.6, 10.039], [14.435, 1.649, 3.705], [3.55, 3.88, 0.414], [4.661, 0.893, 3.924], [1.4, 5.913, 12.739], [2.62, 11.415, 13.468], [12.351, 14.96, 11.644], [11.573, 3.329, 5.316], [5.771, 11.666, 10.128], [14.847, 8.877, 0.201], [3.265, 2.216, 13.56], [6.578, 12.033, 6.089], [2.634, 11.571, 10.263], [2.556, 14.176, 13.843], [5.679, 8.061, 7.276], [0.223, 3.516, 7.28], [1.007, 7.643, 8.846], [11.45, 8.965, 14.351], [9.828, 6.22, 2.842], [10.855, 6.971, 10.493], [11.418, 3.461, 13.152], [13.909, 5.65, 5.308], [4.951, 0.669, 7.982], [1.113, 7.672, 2.044], [1.721, 7.711, 6.163], [9.59, 6.672, 6.591], [8.458, 11.554, 14.893], [12.824, 8.841, 7.418], [14.714, 4.594, 1.263], [9.978, 14.789, 14.477], [11.036, 12.465, 5.654], [12.397, 9.634, 4.671], [1.33, 15.029, 6.056], [8.016, 4.469, 0.193], [11.976, 13.744, 2.005], [13.281, 7.343, 3.213], [11.066, 11.364, 11.347], [14.99, 11.523, 9.942], [13.994, 12.462, 13.961], [6.061, 3.561, 8.687], [3.652, 7.823, 0.809], [6.985, 7.093, 0.331], [6.214, 0.152, 0.464], [5.563, 11.338, 14.102], [5.894, 5.726, 4.355], [3.505, 4.55, 8.388], [3.059, 12.657, 4.207], [14.127, 11.916, 1.299], [2.521, 0.62, 2.147], [9.014, 10.188, 8.517], [11.009, 2.917, 1.489], [0.598, 11.301, 4.289], [14.594, 9.047, 11.679], [7.974, 13.362, 3.052], [2.382, 4.437, 3.989], [10.374, 0.806, 5.241], [9.635, 0.513, 2.458]]}}, "run_times": ["melt and quench on a learned NEP in LAMMPS, and an anneal on PET-MAD-S 1.6, 6 runs (100 atoms): 1,125 to 1,236 s each on 4 vCPUs (AMD EPYC).", "r²SCAN+rVV10 relaxation in VASP, 6 runs (100 atoms): 647 to 5,324 s each on 16 vCPUs (AMD EPYC, Intel Xeon).", "a step, with no result, 4 runs: 85 to 168 s each on 16 vCPUs (AMD EPYC, Intel Xeon).", "r²SCAN+rVV10 elastic constants in VASP, 6 runs (100 atoms): 812 to 1,388 s each on 16 vCPUs (AMD EPYC, Intel Xeon).", "HSE06 levels in VASP, 4 runs (100 atoms): 174 to 285 s each on 16 vCPUs (AMD EPYC, Intel Xeon).", "r²SCAN optical spectrum in VASP, 4 runs (100 atoms): 459 to 987 s each on 16 vCPUs (AMD EPYC, Intel Xeon)."]}